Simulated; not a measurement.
{"formula": "BaTe", "space_group": "P6_3/mmc", "property": "Bader charges", "method": {"name": "r²SCAN+rVV10, with Bader's analysis of the density", "program": "our DFT code", "known_error": "In our tests on over 100 crystals, our DFT code's and VASP's mean charges of an element differed by 0.01 e in the median, and by about 0.3 e at most, in perchlorates, where our DFT code's match a calculation with all the electrons."}, "notes": ["A Bader charge is not an oxidation state: in a salt it's usually smaller, and in an alloy it also counts how the atoms share the space.", "Our own script averages the atoms' charges, and gives any maximum of the density on a bond between two like atoms of a non-metal or metalloid to those atoms.", "The values leave out spin–orbit coupling.", "The remaining notes are on the crystal's structure and ground state.", "The gap in r²SCAN+rVV10 is typically 20 to 30% too narrow, by our tests.", "With spin–orbit coupling a gap in r²SCAN+rVV10 is usually too narrow, so it needn't be nearer the real one than the gap without."], "values": {"mean_charges_e": {"Ba": 1.41, "Te": -1.41}, "mean_basin_volumes_Å3": {"Ba": 30.0, "Te": 57.3}}, "structure": {"cell": {"a": 4.859, "c": 8.538}, "sites": [["Ba", "2a", 0, 0, 0], ["Te", "2c", "1/3", "2/3", 0.25]], "relaxed_in": "r²SCAN+rVV10", "starting_structure": "a calculated one from the Alexandria database"}, "ground_state": {"method": "r²SCAN+rVV10", "program": "our DFT code", "energy_above_hull_meV_per_atom": 81, "magnetic_order": "none"}, "notes_on_the_results": {"notes": ["The remaining notes are on the crystal's structure and ground state.", "The crystal lies 81 meV per atom above another structure of this formula, a measured one (COD 9008602) in space group Fm-3m."]}, "run_times": {"this_property": ["Our DFT code, r²SCAN+rVV10 single point with Bader charges (4 atoms, 320 k-points): 15 s on 4 vCPUs (Intel Xeon)."]}}